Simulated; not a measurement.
{"formula": "C14H6N2O4", "space_group": "P-1", "property": "refractive index and optical absorption", "method": {"name": "r²SCAN+rVV10 by independent particles, moved to HSE06's gap, without excitons, local fields, phonons or spin–orbit coupling", "program": "dft", "known_error": "In our tests on three crystals of molecules or rare-gas atoms the refractive index was 6 to 9% too high, partly because their relaxed cells are denser than the measured ones."}, "notes": ["Local fields, which are strong in a molecule or a molecular ion, would lower the index most along its bonds, and can halve the birefringence, though they hardly changed a carbonate's.", "The onsets rest on HSE06's gap, which is too narrow in such crystals, and leave out excitons, which lower a real edge and so take back much of that error, or reverse it. In our two tests, that gap lay 0.3 and 0.4 eV above the measured edge of absorption.", "Coordinates of k are in the reciprocal axes of the conventional cell."], "caution": "The crystal's structure or ground state is in some doubt; see the notes after the results.", "structure": {"cell": {"a": 7.582, "b": 8.061, "c": 8.797, "alpha": 88.81, "beta": 70.11, "gamma": 80.43}, "sites": [["C", "2i", 0.0069, 0.2816, 0.1157], ["C", "2i", 0.0182, 0.7846, 0.4172], ["C", "2i", 0.0593, 0.9206, 0.4905], ["C", "2i", 0.0786, 0.9442, 0.0082], ["C", "2i", 0.1126, 0.7749, 0.9525], ["C", "2i", 0.1375, 0.1943, 0.6336], ["C", "2i", 0.1461, 0.621, 0.3916], ["C", "2i", 0.1605, 0.1707, 0.1343], ["C", "2i", 0.1958, 0.0042, 0.0817], ["C", "2i", 0.2158, 0.902, 0.5456], ["C", "2i", 0.2547, 0.037, 0.6156], ["C", "2i", 0.2781, 0.6594, 0.9658], ["C", "2i", 0.3372, 0.7358, 0.5284], ["C", "2i", 0.3541, 0.8859, 0.1055], ["H", "2i", 0.0199, 0.5884, 0.8427], ["H", "2i", 0.167, 0.3001, 0.6895], ["H", "2i", 0.2504, 0.215, 0.192], ["H", "2i", 0.3747, 0.0198, 0.658], ["H", "2i", 0.3816, 0.4941, 0.4353], ["H", "2i", 0.4963, 0.6408, 0.0574], ["O", "2i", 0.1287, 0.4999, 0.32], ["O", "2i", 0.3206, 0.5124, 0.9141], ["O", "2i", 0.4541, 0.9236, 0.1784], ["O", "2i", 0.4709, 0.7083, 0.5794], ["N", "2i", 0.2939, 0.6099, 0.4514], ["N", "2i", 0.3848, 0.724, 0.0417]], "relaxed_in": "r²SCAN+rVV10", "starting_structure": "a measured one from the Crystallography Open Database"}, "values": {"refractive_index_at_long_wavelengths": 2.04, "electronic_permittivity": 4.17, "refractive_index_at_589_nm": 2.29, "refractive_index_at_589_nm_by_polarisation": {"at 44° from c": 1.56, "at 43° from b": 2.47, "at 45° from a": 2.67}, "birefringence_at_long_wavelengths": 0.734, "birefringence_at_589_nm": 1.11, "abbe_number": null, "onset_of_direct_absorption_at_1_per_μm_eV": 2.49, "onset_above_band_gap_eV": 0.05, "onset_of_direct_absorption_at_10_per_μm_eV": 2.6, "direct_absorption_at_589_nm_per_μm": 0, "efficiency_of_an_ideal_solar_cell_0.5_μm_thick_by_direct_absorption_percent": 12.3}, "ground_state": {"method": "r²SCAN+rVV10", "program": "dft", "energy_above_hull_meV_per_atom": 167, "magnetic_order": "none"}, "notes_on_the_results": {"notes": ["Every transition is moved up by 0.59 eV, which makes the least direct gap 2.49 eV, as in HSE06. The band gap in HSE06 is 2.43 eV, and without phonons nothing is absorbed between the two.", "The transition across r²SCAN+rVV10's least direct gap, at the zone-boundary point k = (0.5, 0, 0), is weak: its Kane energy 2|p|²/m is 0.86 eV, as a mean over polarisations. The first transition at that point whose mean Kane energy is 1 eV or more lies 1.42 eV higher.", "Some polarisation reaches 1 per μm at 2.49 eV, and at 2.88 eV all of them do, a spread of 0.40 eV. The first polarisation lies at 38° from a and the last at 55° from c, 85° apart.", "Up to 9 eV, the mean ε₂, smoothed by 0.1 eV, has 5 peaks, of which the lowest in energy and the most prominent are 4.6 at 3.0 eV, 3.4 at 4.1 eV, 3.5 at 5.3 eV and 5.5 at 6.2 eV.", "The mean index rises by 0.5986 from 656 to 486 nm, for an Abbe number of 2.2, which doesn't count, since the crystal absorbs at or near those wavelengths.", "Sunlight (AM1.5G) offers 7.1 mA/cm² above the band gap of 2.43 eV, of which a film 500 nm thick on a mirror, with no reflection at its front, absorbs 6.3 by direct transitions. With only the radiative loss of a perfect absorber with that gap, a film's efficiency would be 12.3%.", "The remaining notes are on the crystal's structure and ground state.", "In our tests on crystals of molecules, so narrow a gap in r²SCAN+rVV10 was typically 25 to 40% narrower than HSE06's, which may itself be too narrow."]}, "run_times": {"this_property": ["HSE06 single point with band energies (52 atoms, 3×3×3 k-mesh, bands at 9 k-points): 58 s on 32 vCPUs (Intel Xeon).", "r²SCAN+rVV10 single point with independent-particle optics (52 atoms, 36 k-points, 219 bands, k·p interpolation between the k-points): 30 s on 16 vCPUs (AMD EPYC).", "r²SCAN+rVV10 single point with independent-particle optics (52 atoms, 36 k-points, 1 k-point for the optics, 67 empty bands): 60 s on 16 vCPUs (Intel Xeon).", "Together these used 55 vCPU-minutes."]}}